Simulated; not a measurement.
{"formula": "Ga2GeTe", "space_group": "I-42d", "property": "point defect", "of": {"defect": "Te on Ga's site"}, "method": {"name": "DD-RSH-CAM supercell at one k-point, with the atoms held where r²SCAN+rVV10 left them after a search in PBEsol, and corrected for its size", "program": "VASP 6.6.1, with our DFT code for the band gap and the permittivities, and pydefect 0.10.1 for the correction", "known_error": "This sort of defect wasn't checked systematically, but donors' levels deeper than 0.1 eV were 0.4 eV from measured ones on average, and anion vacancies' 0.2 eV."}, "notes": ["Charges from +3 to −1 were calculated, in a supercell of 48 atoms whose images lie 11.1 Å apart. There, at one mean-value k-point, away from Γ, VASP relaxed 17 defect structures with PBEsol, and then, with r²SCAN+rVV10, the best at each charge that the defect held. A relaxation stops, often at its first step in the second functional, once it is predicted to gain under 4 meV more in the first or 8 meV in the second, and that gain is counted. One that runs out of steps may have up to 50 meV left. The size correction (after Kumagai and Oba) uses a static permittivity of 15.7 to 16.3 by axis.", "Only the nearest neighbours are listed, so longer bonds may be left out.", "The remaining notes are on the crystal's structure and ground state.", "Without spin–orbit coupling, a narrow gap in r²SCAN+rVV10 of a compound of Sb, Te, Hg or Tl can be too wide as well as too narrow.", "With spin–orbit coupling a gap in r²SCAN+rVV10 is usually too narrow, so it needn't be nearer the real one than the gap without."], "structure": {"cell": {"a": 5.934, "c": 11.879}, "sites": [["Ga", "8d", 0.2056, 0.25, 0.125], ["Ge", "4a", 0, 0, 0], ["Te", "4b", 0, 0, 0.5]], "relaxed_in": "r²SCAN+rVV10", "starting_structure": "a calculated one from the Alexandria database"}, "values": {"host_band_gap_eV": 1.26, "stable_charges": [1, 0, -1], "transition_levels": [{"charges": "+1/0", "above_valence_band_eV": 0.25, "below_conduction_band_eV": 1.01}, {"charges": "0/-1", "above_valence_band_eV": 0.59, "below_conduction_band_eV": 0.67}]}, "ground_state": {"method": "r²SCAN+rVV10", "program": "our DFT code", "energy_above_hull_meV_per_atom": 0, "magnetic_order": "none"}, "notes_on_the_results": {"notes": ["VASP then ran DD-RSH-CAM on five of the defect's structures and on the perfect cell, with the atoms held. Those are the states that were stable in r²SCAN or might become so, and the hybrid hasn't tested any other charge. The valence-band top is the perfect cell's highest level, moved by r²SCAN's step from its k-point to the true top, and the gap of 1.3 eV is DD-RSH-CAM's by our DFT code. These values leave out spin–orbit coupling, which narrows the ground state's gap by 0.17 eV. DD-RSH-CAM's share of exact exchange falls from 100% at short range to 7% at long range, which is the inverse of the crystal's electronic permittivity, and is half way between at 0.4 Å.", "As the Fermi level rises through the gap, the defect's charge goes from +1 to 0, then −1. (+1/0) lies 0.25 eV above the valence-band top and 1.01 eV below the conduction-band bottom. (0/−1) lies 0.59 eV above the valence-band top and 0.67 eV below the conduction-band bottom.", "Counting from the valence-band top, the study from r²SCAN+rVV10's energies, in HSE06's gap of 1.1 eV, has (+1/0) at 0.17 eV; (0/−1) at 0.55 eV. That puts (+1/0) 0.96 eV and (0/−1) 0.58 eV below HSE06's conduction-band bottom.", "At a charge of +1, it has 2 Ge at 2.71 Å and 2 Te at 2.99 to 3.06 Å, where Ga had 2 Ge at 2.43 Å and 2 Te at 2.73 Å, and lies 0.4 Å off the site. At a charge of 0, with one unpaired electron and 70% of the atoms' spin on two Te, it has 2 Ge at 2.61 Å and 1 Te at 3.10 Å, where Ga had 2 Ge at 2.43 Å and 2 Te at 2.73 Å (of which 1 Te is now 3.63 Å away), and lies 1.0 Å off the site. At a charge of −1, it has 2 Ge at 2.60 Å, where Ga had 2 Ge at 2.43 Å and 2 Te at 2.73 Å (of which 2 Te are now 3.38 to 3.58 Å away), and lies 0.9 Å off the site, and one Te atom has moved 1.0 Å away from the defect's site."]}, "run_times": {"this_property": ["Our DFT code, r²SCAN DFPT permittivity and Born charges with their ground state (8 atoms, 200 k-points, further k-points of its own for the field's response): 8.3 min on 4 vCPUs (Intel Xeon Platinum 8259CL).", "Our DFT code, RPA@r²SCAN dielectric matrix at one q-point with its ground state (8 atoms, 4 k-points, 873 empty bands, 150 eV screening cutoff): 18 s on 16 vCPUs (AMD EPYC).", "Our DFT code, DD-RSH-CAM single point (8 atoms, 75 k-points): 37 s on 16 vCPUs (AMD EPYC).", "Our DFT code, DD-RSH-CAM's screened stand-in single point with band energies (8 atoms, 75 k-points, bands at 3 k-points): 78 s on 16 vCPUs (AMD EPYC).", "Our DFT code, r²SCAN single point, 2 runs (8 atoms): 12 s (75 k-points) and 16 s (200 k-points) on 4 vCPUs (Intel Xeon).", "Our DFT code, r²SCAN single point with band energies, 3 runs (8 atoms): from 6 s (5×5×5 k-mesh, bands at 4 k-points) to 23 s (147 k-points, bands at 3 k-points) on 4 vCPUs, summing to 51 s.", "Our DFT code, HSE06 single point with band energies (8 atoms, 75 k-points, bands at 3 k-points): 58 s on 16 vCPUs (AMD EPYC).", "Our DFT code, r²SCAN DFPT Γ-point phonons, permittivity and Born charges with their ground state (8 atoms, 200 k-points, further k-points of its own for the field's response): 3.3 min on 4 vCPUs (AMD EPYC 9R45).", "pydefect, finite-size charge corrections, 24 runs: 2 to 4 s each on 4 vCPUs (AMD EPYC), summing to 60 s.", "Its runs, timed or not, include those on the perfect crystal, and the semilocal search for the defect's structures."]}}